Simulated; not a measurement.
{"formula": "Cr5Si3", "space_group": "I4/mcm", "property": "relaxed structure and ground state", "method": {"name": "SCAN", "program": "VASP 6.6.1", "in_general": "The crystal is relaxed with density functional theory in VASP, a plane-wave PAW code, using SCAN, a meta-GGA functional, with spin. DFT starts from a learned potential's guess (PET-MAD or PET-OMat) where that lies near the starting structure, and from the starting structure too where the guess goes far. A few collinear magnetic orders are tried wherever a moment survives, and the relaxation keeps the starting symmetry unless such an order lowers it. All this is at 0 K, for perfectly ordered crystals, without zero-point energy, spin–orbit coupling, a Hubbard U or long-range dispersion forces. VASP gives the energies, forces and stresses, and our own optimiser moves the atoms and the cell, with the stress corrected for the finite cutoff."}, "values": {"volume_Å3_per_atom": 12.14, "density_g_per_cm3": 5.88, "formation_energy_eV_per_atom": -0.184, "band_gap_eV": 0.0, "magnetic_order": "antiferromagnetic", "net_spin_moment_μB_per_formula_unit": 0.0, "largest_atomic_spin_moment_μB": 2.21}, "structure": {"cell": {"a": 9.156, "c": 4.635}, "sites": [["Cr", "4b", 0, 0.5, 0.25], ["Cr", "16k", 0.0804, 0.2244, 0], ["Si", "4a", 0, 0, 0.25], ["Si", "8h", 0.1628, 0.6628, 0]], "relaxed_in": "SCAN", "starting_structure": "a measured one from the Crystallography Open Database", "before_relaxation": {"space_group": "I4/mcm", "cell": {"a": 9.17, "c": 4.636}, "sites": [["Cr", "4b", 0, 0.5, 0.25], ["Cr", "16k", 0.075, 0.224, 0], ["Si", "4a", 0, 0, 0.25], ["Si", "8h", 0.165, 0.665, 0]]}}, "measured": ["Measured at an unlisted temperature: a = 9.170 Å and c = 4.636 Å (Dauben et al., Journal of Physical Chemistry 60, 443, 1956; COD 1527284). The relaxed volume is 0.3% smaller. In the measured cell, the relaxed fractional coordinates put every atom within 0.05 Å of its measured place."], "notes_on_the_results": {"notes": ["Relaxed Cr₅Si₃: space group I4/mcm, 16 atoms in the primitive cell, 12.14 Å³ per atom, 5.88 g/cm³", "Neighbours: Cr1 has 10 Cr (2 at 2.32 and 8 at 2.87 Å) and 4 Si at 2.41 Å. Cr2 has 6 Si at 2.42 to 2.65 Å and 7 Cr at 2.53 to 2.97 Å. Si1 has 2 Si at 2.32 Å and 8 Cr at 2.47 Å. Si2 has 10 Cr at 2.41 to 2.65 Å.", "Formation energy: −0.184 eV per atom, from antiferromagnetic bcc Cr (space group Im-3m) and Si (space group Fd-3m).", "Magnetism: undecided, since the runs disagree on how the lowest states rank. One has a net moment of 0.5 μB per formula unit, and the results here are for another, which is antiferromagnetic, with no net moment. Spins are opposed in all of the Cr2–Cr2 pairs at 2.53 Å and in all at 2.75 Å. The moments within atomic spheres, whose radii are about 0.4 of each atom's shortest bond and so grow with it, are Cr2 ±2.21 and ±1.68 μB.", "This is the lowest state found from 80 collinear starts (11 more did not converge). On one structure close to the final one, rougher runs with fewer k-points give the states these energies in meV per magnetic atom, by the share of pairs that are opposed: this order (all of Cr2–Cr2 at 2.53 Å, all at 2.75 Å and half at 2.97 Å), −135; all of Cr2–Cr2 at 2.53 Å, all at 2.75 Å and all at 2.97 Å, −86; all of Cr2–Cr2 at 2.53 Å, all at 2.75 Å and none at 2.97 Å, −78; all of Cr1–Cr1 at 2.32 Å, none of Cr2–Cr2 at 2.53 Å, all at 2.75 Å and none at 2.97 Å, −42; parallel, 0. With each relaxed and with the full k-points, this state lies 97 meV per magnetic atom below parallel spins. The list leaves out further states, from −68 up. The atoms that count as magnetic here are 4/5 of the Cr.", "Parallel spins gain 6.7 meV per magnetic atom when they are relaxed from the opposed order's symmetrised structure and larger moments. The comparison of the orders is with that state.", "This order strains the crystal by up to 0.6% and shifts atoms by up to 0.06 Å, which is averaged out in the structure above.", "Band gap (SCAN): none, so it is a metal. The density of states at the Fermi level, averaged over about 0.1 eV, is 0.51 per eV per atom."]}, "run_times": {"this_calculation": ["VASP, SCAN single point, 10 runs (16 atoms, light settings): from 9.3 min (160 k-points) to 91 min (160 k-points, spin-polarised) on 4 vCPUs (Intel Xeon), summing to 4.7 h.", "VASP, SCAN single point, 75 runs (spin-polarised): from 6.0 min to 5.9 h (both of those: 16 atoms, 160 k-points, light settings) on 16 vCPUs, summing to 113 h.", "The learned potential PET-OMat, finite-difference Hessian to precondition DFT's relaxation, 10 runs: from 7 s to 13 s (both of those: 16 atoms) on 4 vCPUs, summing to 1.7 min.", "VASP, SCAN relaxation, 6 runs (16 atoms, 160 k-points, spin-polarised): from 46 min (3 steps) to 1.9 h (6 steps) on 16 vCPUs, summing to 7.9 h.", "VASP, SCAN relaxation, 4 runs (spin-polarised): from 32 min (16 atoms, 120 k-points, 4 steps) to 2.2 h (16 atoms, 160 k-points, 6 steps) on 32 vCPUs, summing to 5.5 h.", "VASP, SCAN single point, with its SCF unconverged, 22 runs (16 atoms, 160 k-points, spin-polarised, light settings): 2.3 to 5.3 h each on 16 vCPUs, summing to 84 h.", "VASP, check of an input that wasn't run, unfinished, 12 runs: 1 to 3 s each on 16 vCPUs, summing to 22 s.", "VASP, SCAN single point, unfinished (16 atoms, 160 k-points, spin-polarised, light settings): 6.0 h on 16 vCPUs (AMD EPYC).", "VASP, SCAN single point with band energies (32 atoms, 108 k-points, bands at 82 k-points, spin-polarised): 67 min on 32 vCPUs (AMD EPYC).", "Together these used 3611 vCPU-hours."]}}